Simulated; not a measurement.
{"material": "Fd-3m NdMg₂(111) on Fddd TiSi₂(001)", "family": "joints between two conductors", "design": {"substrate": "TiSi2", "film": "NdMg2", "fit": 1}, "method": "One abrupt interface between two stoichiometric slabs in vacuum, at 0 K, with the film strained to the substrate. Indices are on the axes of each space group's standard setting. Each crystal was relaxed beforehand in r²SCAN+rVV10 in VASP. The learned potential PET-MAD ranked its faces and endings, and with D3 chose the arrangement, and but for magnetic metals and some other magnets set the film's thinning and inner displacements and each slab's far face, which DFT holds as they are. r²SCAN+rVV10 in our DFT code (PAW, 480 eV, dipole correction) relaxed up to 6 Å on each side of the interface, and the same atoms of each slab alone, for up to three pairs of endings. The values are those of the pair with the highest work of separation less the cost of its two cuts, which is the potential's less what the bare slabs gain in DFT.", "check_against_measurements": {"summary": "The works were compared with published values for 30 pairs. The 6 pairs of solid elements, whose values rest on estimated surface energies, were 0.27 J/m² off (root mean square), but the 24 of a metal on a carbide, nitride or boride, mostly measured as liquid drops and then raised by 28% (the median by which the solid metals' calculated surface energies exceed their liquids' measured surface tensions), were 1.3 J/m² too high on average, and their differences hardly beat predicting none (1.15 against 1.26 J/m²). The work functions of 41 faces, nearly all of elements, were 0.31 eV off, and 0.11 eV too low on average. Works between other compounds, and the distance, are unchecked. About a fifth of the library was added after this comparison: most of its magnets, ordered alloys and semimetals, every crystal of over 24 atoms, and those with Pr, Nd or a noble gas.", "properties": {"work of separation": {"bar": "missed, with an error in a change of 1.18 J/m², against a bar of 0.45 and 1.44 for predicting no change", "least_change_taken_as_resolved": "1.45 J/m²"}, "contact potential": {"bar": "missed, with an error in a change of 0.41 eV, against a bar of 0.30 and 0.82 for predicting no change", "least_change_taken_as_resolved": "0.45 eV"}}}, "warnings": ["The 4f electrons of Nd are held in the core, as for a trivalent atom, by pslibrary's PAW files with an added f projector that was set by agreement with VASP.", "Nothing tests how far the two crystals would react in time, or whether this interface could be grown. Other faces, endings or oxygen contents can give very different values."], "substrate": {"formula": "TiSi2", "space_group": "Fddd", "lattice_lengths_A": [4.777, 8.226, 8.508], "face": "(001)", "cells_in_the_ending": 1, "outer_planes_before_relaxing": "TiSi₂, TiSi₂ at 2.1 Å", "on_the_relaxed_bare_face": "each element's outermost atom lies at a depth of 0.0 Å for Ti and 0.0 Å for Si", "bare_work_function_eV": 3.67}, "film": {"formula": "NdMg2", "space_group": "Fd-3m", "lattice_lengths_A": [8.653, 8.653, 8.653], "face": "(111)", "cells_in_the_ending": 1, "outer_planes_before_relaxing": "Nd, Mg at 0.6 Å, Nd at 1.2 Å", "on_the_relaxed_bare_face": "each element's outermost atom lies at a depth of 0.0 Å for Nd and 0.2 Å for Mg", "note": "The lattice lengths are the unstrained crystal's, and the bare levels the strained film's.", "bare_work_function_eV": 3.33}, "fit": "4 cells of NdMg₂(111) on 7 of TiSi₂(001), with [1-10] along [1-30], in 137.5 Å² and 198 atoms; the film is strained by +3.3% and +2.7% in the plane and −3.5% along its normal", "values": {"work_of_separation_J_per_m2": 2.62, "shortest_distance_across_A": 2.72, "contact_potential_eV": -0.34}, "standard_errors": {}, "definitions": {"work_of_separation_J_per_m2": "The energy to part the interface into two relaxed slabs, with the film still strained.", "shortest_distance_across_A": "The shortest distance between an atom of the substrate and one of the film.", "contact_potential_eV": "The film's work function less the substrate's, on the bare faces that join."}, "search": ["the learned potential PET-MAD, with D3's dispersion, relaxed 32 placings of 2 pairs of endings, and has a work of separation of 2.54 J/m² for this one", "TiSi₂ ends, before relaxing and in one cell of its face, in TiSi₂, TiSi₂ at 2.1 Å", "NdMg₂ ends, before relaxing and in one cell of its face, in Nd, Mg at 0.6 Å, Nd at 1.2 Å", "the potential has no spin, and was given La in place of Nd"], "other_endings": ["in the same DFT with NdMg₂ ending in Mg₃, Nd at 1.9 Å, Mg at 2.5 Å, which ranks 0.81 J/m² behind: contact potential +0.08 eV and work of separation 1.80 J/m², with a bare work function of 3.75 eV for NdMg₂ and Mg–Si nearest across (its joined cell's furthest atom, of Nd, moved 0.94 Å)"], "bonding": "shortest distance across 2.72 Å (Nd–Si, the film's atom first); contacts within 1.17 times their covalent radii and 0.7 Å of both atoms' shortest: Nd–Si 17.4 per nm² at 2.72–3.37 Å, Mg–Si 4.4 per nm² at 2.75–2.94 Å, Mg–Ti 5.1 per nm² at 2.86–3.28 Å, Nd–Ti 4.4 per nm² at 3.10–3.44 Å", "structure": {"cell_A": [[9.471, 8.262, 0.0], [-11.912, 4.131, 0.0], [0.0, 0.0, 40.32]], "symbols": "Ti Si Si Ti Si Si Ti Si Si Ti Si Si Ti Si Si Ti Si Si Ti Si Si Ti Si Si Ti Si Si Ti Si Si Ti Si Si Ti Si Si Ti Si Si Ti Si Si Ti Si Si Ti Si Si Ti Si Si Ti Si Si Ti Si Si Ti Si Si Ti Si Si Ti Si Si Ti Si Si Ti Si Si Ti Si Si Ti Si Si Ti Si Si Ti Si Si Ti Si Si Ti Si Si Ti Si Si Ti Si Si Ti Si Si Ti Si Si Ti Si Si Ti Si Si Ti Si Si Ti Si Si Ti Si Si Ti Si Si Ti Si Si Ti Si Si Mg Mg Mg Nd Mg Nd Mg Mg Mg Nd Mg Nd Mg Mg Mg Nd Mg Nd Mg Mg Mg Nd Mg Nd Mg Mg Mg Nd Mg Nd Mg Mg Mg Nd Mg Nd Mg Mg Mg Nd Mg Nd Mg Mg Mg Nd Mg Nd Mg Mg Mg Nd Mg Nd Mg Mg Mg Nd Mg Nd Mg Mg Mg Nd Mg Nd Mg Mg Mg Nd Mg Nd", "substrate_atoms": 126, "positions_from_the_learned_potential_A": [[-2.4, 4.13, 7.43], [-4.77, 5.62, 7.45], [-2.42, 6.77, 7.45], [-4.78, 4.13, 9.53], [-4.82, 6.88, 9.56], [-2.38, 5.51, 9.56], [-3.6, 6.2, 11.67], [-1.2, 7.6, 11.67], [-6.0, 4.79, 11.67], [-1.24, 6.2, 13.77], [-3.63, 4.79, 13.8], [-3.57, 7.61, 13.75], [-2.41, 4.15, 15.99], [-4.75, 5.54, 15.92], [-2.53, 6.89, 15.87], [-2.53, 8.31, 18.08], [-4.82, 6.85, 17.97], [-1.32, 6.0, 17.84], [-0.05, 8.26, 7.43], [-2.42, 9.75, 7.45], [-0.07, 10.9, 7.45], [-2.42, 8.26, 9.53], [-2.46, 11.01, 9.56], [-0.02, 9.64, 9.56], [-1.24, 10.33, 11.67], [-8.32, 3.47, 11.67], [-3.64, 8.92, 11.67], [1.15, 10.32, 13.78], [-1.26, 8.92, 13.81], [-1.2, 11.73, 13.8], [-0.09, 8.2, 16.0], [-2.38, 9.69, 15.92], [-0.05, 10.97, 15.92], [-9.17, 4.13, 18.03], [-2.63, 10.99, 18.11], [-0.39, 9.95, 18.11], [2.35, 4.13, 7.43], [-0.02, 5.62, 7.45], [2.33, 6.77, 7.45], [-0.02, 4.13, 9.53], [-0.06, 6.88, 9.56], [2.38, 5.51, 9.56], [1.16, 6.2, 11.67], [3.55, 7.6, 11.67], [-1.24, 4.79, 11.67], [3.51, 6.2, 13.74], [1.11, 4.79, 13.73], [1.14, 7.61, 13.79], [2.35, 4.19, 15.82], [0.05, 5.45, 15.9], [2.24, 6.84, 15.84], [2.61, 7.99, 18.03], [0.15, 7.71, 18.54], [2.08, 5.07, 18.36], [4.71, 8.26, 7.43], [2.34, 9.75, 7.45], [-4.78, 2.64, 7.45], [2.34, 8.26, 9.53], [-7.18, 2.75, 9.56], [4.74, 9.64, 9.56], [3.51, 10.33, 11.67], [-3.56, 3.47, 11.67], [1.12, 8.92, 11.67], [-3.59, 2.07, 13.75], [3.47, 8.93, 13.78], [-5.95, 3.48, 13.78], [4.71, 8.18, 15.85], [2.33, 9.54, 15.94], [-4.81, 2.75, 15.84], [-5.11, 4.12, 17.99], [2.42, 10.65, 18.21], [4.73, 9.67, 17.8], [-7.16, 4.13, 7.43], [-9.53, 5.62, 7.45], [-7.18, 6.77, 7.45], [-9.53, 4.13, 9.53], [2.33, 2.75, 9.56], [-7.13, 5.51, 9.56], [-8.36, 6.2, 11.67], [-5.96, 7.6, 11.67], [-10.75, 4.79, 11.67], [-5.97, 6.2, 13.78], [-8.32, 4.77, 13.77], [3.59, 3.45, 13.77], [-7.13, 4.12, 16.01], [-9.48, 5.44, 15.79], [-7.19, 6.95, 15.93], [4.65, 4.37, 18.0], [2.37, 2.67, 17.69], [-7.18, 5.93, 18.31], [-4.8, 8.26, 7.43], [4.74, 5.62, 7.45], [7.09, 6.77, 7.45], [4.73, 4.13, 9.53], [4.69, 6.88, 9.56], [-4.78, 9.64, 9.56], [5.91, 6.2, 11.67], [8.31, 7.6, 11.67], [3.52, 4.79, 11.67], [-3.6, 10.33, 13.77], [-6.01, 8.94, 13.76], [5.96, 7.6, 13.76], [-4.78, 8.3, 15.85], [4.77, 5.52, 15.79], [7.08, 6.93, 15.89], [7.32, 8.52, 17.96], [5.12, 7.27, 18.4], [-4.87, 9.62, 17.93], [9.47, 8.26, 7.43], [-2.38, 1.49, 7.45], [-0.02, 2.64, 7.45], [7.09, 8.26, 9.53], [-2.42, 2.75, 9.56], [0.02, 1.38, 9.56], [-1.2, 2.07, 11.67], [1.19, 3.47, 11.67], [5.87, 8.92, 11.67], [1.19, 2.05, 13.73], [-1.2, 0.67, 13.77], [-1.23, 3.48, 13.77], [0.03, 0.05, 15.94], [-2.39, 1.42, 15.82], [0.0, 2.77, 15.74], [-0.17, 3.73, 17.98], [-2.81, 2.82, 18.31], [0.47, 1.14, 18.46], [-0.46, 3.81, 32.89], [-1.07, 6.9, 32.89], [1.9, 5.87, 32.89], [1.3, 8.97, 31.15], [0.13, 5.53, 30.48], [-1.05, 2.09, 29.93], [0.72, 7.25, 28.03], [1.33, 4.15, 28.04], [-1.65, 5.18, 28.03], [-1.04, 2.09, 26.34], [1.3, 8.98, 25.62], [0.12, 5.52, 24.93], [1.99, 10.83, 23.37], [2.54, 7.57, 23.18], [-0.51, 8.62, 23.36], [0.2, 5.69, 20.78], [-2.14, 8.33, 20.93], [1.2, 9.41, 20.66], [4.28, 7.94, 32.89], [-5.81, 2.77, 32.89], [-2.83, 1.74, 32.89], [-3.44, 4.84, 31.15], [4.87, 9.66, 30.48], [3.69, 6.22, 29.93], [-4.02, 3.12, 28.03], [6.06, 8.29, 28.04], [3.08, 9.32, 28.03], [3.69, 6.22, 26.34], [-3.44, 4.84, 25.62], [4.87, 9.67, 24.91], [-2.82, 6.55, 23.23], [-2.24, 3.46, 23.09], [-5.19, 4.5, 23.04], [4.81, 9.74, 20.67], [-7.02, 4.21, 20.48], [-3.15, 5.16, 20.08], [-6.42, 5.88, 32.89], [4.89, 4.83, 32.89], [-4.05, 7.93, 32.89], [7.25, 6.9, 31.15], [-5.82, 7.59, 30.48], [-7.0, 4.16, 29.93], [-5.24, 9.32, 28.03], [-4.63, 6.22, 28.04], [-7.61, 7.25, 28.03], [-7.0, 4.15, 26.34], [7.26, 6.91, 25.62], [-5.85, 7.58, 24.9], [7.79, 8.69, 23.17], [-3.46, 9.59, 23.34], [5.39, 6.54, 23.22], [-5.66, 7.42, 20.81], [3.66, 6.17, 20.45], [7.28, 6.67, 20.49], [-1.68, 10.01, 32.89], [0.15, 0.7, 32.89], [-8.79, 3.8, 32.89], [2.52, 2.77, 31.15], [-1.09, 11.73, 30.48], [-2.27, 8.29, 29.93], [-9.97, 5.19, 28.03], [0.1, 10.35, 28.04], [-2.87, 11.38, 28.03], [-2.26, 8.29, 26.34], [2.52, 2.78, 25.62], [-1.09, 11.74, 24.91], [3.09, 4.54, 23.16], [-8.13, 5.48, 23.21], [0.64, 2.43, 23.21], [-1.34, 11.66, 20.93], [-1.14, 2.08, 20.46], [2.48, 2.62, 20.45]], "relaxed_positions_A": [[-2.4, 4.13, 7.43], [-4.77, 5.62, 7.45], [-2.42, 6.77, 7.45], [-4.78, 4.13, 9.53], [-4.82, 6.88, 9.56], [-2.38, 5.51, 9.56], [-3.6, 6.2, 11.67], [-1.2, 7.6, 11.67], [-6.0, 4.79, 11.67], [-1.23, 6.19, 13.79], [-3.63, 4.79, 13.82], [-3.57, 7.61, 13.77], [-2.43, 4.15, 16.03], [-4.76, 5.56, 15.99], [-2.54, 6.85, 15.89], [-2.56, 8.3, 18.06], [-4.88, 6.89, 18.05], [-1.29, 6.01, 17.87], [-0.05, 8.26, 7.43], [-2.42, 9.75, 7.45], [-0.07, 10.9, 7.45], [-2.42, 8.26, 9.53], [-2.46, 11.01, 9.56], [-0.02, 9.64, 9.56], [-1.24, 10.33, 11.67], [-8.32, 3.47, 11.67], [-3.64, 8.92, 11.67], [1.14, 10.32, 13.81], [-1.26, 8.91, 13.84], [-1.2, 11.72, 13.82], [-0.11, 8.18, 16.08], [-2.38, 9.72, 15.95], [-0.05, 10.95, 15.99], [-9.17, 4.14, 18.07], [-2.63, 10.99, 18.21], [-0.41, 9.96, 18.26], [2.35, 4.13, 7.43], [-0.02, 5.62, 7.45], [2.33, 6.77, 7.45], [-0.02, 4.13, 9.53], [-0.06, 6.88, 9.56], [2.38, 5.51, 9.56], [1.16, 6.2, 11.67], [3.55, 7.6, 11.67], [-1.24, 4.79, 11.67], [3.51, 6.2, 13.76], [1.11, 4.8, 13.75], [1.14, 7.61, 13.84], [2.34, 4.19, 15.85], [0.04, 5.46, 15.93], [2.25, 6.83, 15.89], [2.56, 7.99, 18.07], [0.1, 7.74, 18.69], [2.06, 5.08, 18.4], [4.71, 8.26, 7.43], [2.34, 9.75, 7.45], [-4.78, 2.64, 7.45], [2.34, 8.26, 9.53], [-7.18, 2.75, 9.56], [4.74, 9.64, 9.56], [3.51, 10.33, 11.67], [-3.56, 3.47, 11.67], [1.12, 8.92, 11.67], [-3.59, 2.07, 13.77], [3.48, 8.93, 13.8], [-5.95, 3.48, 13.8], [4.72, 8.18, 15.88], [2.31, 9.54, 15.99], [-4.8, 2.74, 15.87], [-5.16, 4.08, 18.01], [2.4, 10.61, 18.28], [4.71, 9.65, 17.85], [-7.16, 4.13, 7.43], [-9.53, 5.62, 7.45], [-7.18, 6.77, 7.45], [-9.53, 4.13, 9.53], [2.33, 2.75, 9.56], [-7.13, 5.51, 9.56], [-8.36, 6.2, 11.67], [-5.96, 7.6, 11.67], [-10.75, 4.79, 11.67], [-5.97, 6.2, 13.81], [-8.33, 4.77, 13.79], [3.58, 3.44, 13.79], [-7.15, 4.11, 16.02], [-9.49, 5.46, 15.84], [-7.18, 6.94, 15.98], [4.64, 4.39, 18.04], [2.36, 2.69, 17.75], [-7.21, 5.96, 18.4], [-4.8, 8.26, 7.43], [4.74, 5.62, 7.45], [7.09, 6.77, 7.45], [4.73, 4.13, 9.53], [4.69, 6.88, 9.56], [-4.78, 9.64, 9.56], [5.91, 6.2, 11.67], [8.31, 7.6, 11.67], [3.52, 4.79, 11.67], [-3.61, 10.34, 13.79], [-6.02, 8.93, 13.78], [5.95, 7.59, 13.77], [-4.78, 8.29, 15.89], [4.78, 5.54, 15.84], [7.08, 6.92, 15.93], [7.3, 8.53, 17.99], [5.09, 7.27, 18.42], [-4.85, 9.64, 17.99], [9.47, 8.26, 7.43], [-2.38, 1.49, 7.45], [-0.02, 2.64, 7.45], [7.09, 8.26, 9.53], [-2.42, 2.75, 9.56], [0.02, 1.38, 9.56], [-1.2, 2.07, 11.67], [1.19, 3.47, 11.67], [5.87, 8.92, 11.67], [1.19, 2.06, 13.76], [-1.2, 0.68, 13.79], [-1.22, 3.48, 13.8], [0.02, 0.04, 15.98], [-2.38, 1.44, 15.86], [-0.01, 2.75, 15.8], [-0.17, 3.72, 18.03], [-2.82, 2.84, 18.35], [0.47, 1.14, 18.47], [-0.42, 3.81, 32.87], [-1.03, 6.9, 32.87], [1.95, 5.87, 32.87], [1.34, 8.97, 31.13], [0.17, 5.53, 30.46], [-1.0, 2.09, 29.91], [0.76, 7.25, 28.02], [1.37, 4.15, 28.02], [-1.61, 5.18, 28.01], [-1.0, 2.09, 26.32], [1.34, 8.98, 25.6], [0.17, 5.52, 24.9], [2.03, 10.85, 23.38], [2.57, 7.57, 23.18], [-0.49, 8.63, 23.36], [0.28, 5.67, 20.82], [-2.06, 8.39, 20.88], [1.26, 9.39, 20.72], [4.32, 7.94, 32.87], [-5.76, 2.77, 32.87], [-2.79, 1.74, 32.87], [-3.4, 4.84, 31.13], [4.91, 9.66, 30.46], [3.73, 6.22, 29.91], [-3.98, 3.12, 28.02], [6.1, 8.29, 28.02], [3.12, 9.32, 28.01], [3.74, 6.22, 26.32], [-3.39, 4.84, 25.6], [4.92, 9.66, 24.86], [-2.79, 6.57, 23.19], [-2.21, 3.48, 23.08], [-5.14, 4.51, 23.01], [4.89, 9.74, 20.69], [-7.02, 4.22, 20.54], [-3.1, 5.17, 20.05], [-6.37, 5.88, 32.87], [4.93, 4.83, 32.87], [-4.01, 7.93, 32.87], [7.29, 6.9, 31.13], [-5.78, 7.59, 30.46], [-6.96, 4.16, 29.91], [-5.2, 9.32, 28.02], [-4.59, 6.22, 28.02], [-7.57, 7.25, 28.01], [-6.96, 4.15, 26.32], [7.3, 6.91, 25.6], [-5.82, 7.57, 24.86], [7.83, 8.69, 23.15], [-3.42, 9.62, 23.3], [5.42, 6.54, 23.25], [-5.72, 7.45, 20.82], [3.67, 6.2, 20.51], [7.21, 6.7, 20.51], [-1.64, 10.01, 32.87], [0.19, 0.7, 32.87], [-8.75, 3.8, 32.87], [2.56, 2.77, 31.13], [-1.05, 11.73, 30.46], [-2.22, 8.29, 29.91], [-9.93, 5.19, 28.02], [0.15, 10.35, 28.02], [-2.83, 11.38, 28.01], [-2.22, 8.29, 26.32], [2.56, 2.78, 25.6], [-1.07, 11.77, 24.87], [3.13, 4.53, 23.17], [-8.12, 5.5, 23.21], [0.68, 2.44, 23.22], [-1.29, 11.72, 20.92], [-1.14, 2.09, 20.49], [2.51, 2.65, 20.46]], "largest_force_eV_per_A": 0.055}, "run_times": ["structure search with the learned potential PET-MAD and D3 (198 atoms): 390 s on 16 vCPUs (AMD EPYC).", "r²SCAN+rVV10 relaxation of a slab in our DFT code, 5 runs (72 to 198 atoms): 75 to 791 s each on 16 vCPUs (AMD EPYC, Intel Xeon).", "r²SCAN+rVV10 single point of a slab in our DFT code, 2 runs (198 atoms): 225 to 363 s each on 60 vCPUs (AMD EPYC, Intel Xeon).", "r²SCAN+rVV10 single point of a slab in our DFT code, 3 runs (72 to 126 atoms): 65 to 118 s each on 16 vCPUs (Intel Xeon)."]}